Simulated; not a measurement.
{"formula": "FePtO4", "space_group": "I4_1md", "property": "optical response and colour of a metal", "method": {"name": "r²SCAN+U (U = 2.5 eV on Fe)", "program": "dft", "known_error": "In our tests on 21 metals, its reflectance near 633 nm missed the measured one by 4 percentage points in the median, but by 19 to 28 in copper, TiN and AuAl₂, and in an earlier test by 38 in VN."}, "notes": ["The spectrum is that of independent particles, without local fields or spin–orbit coupling. The free electrons' damping isn't calculated, but taken as 0.1 eV. The transitions between bands are smeared by 0.1 eV, and their lifetimes, which would smooth peaks and dips, are left out.", "A reflectance is a flat surface's at normal incidence, and the colour is that of its mirror reflection in daylight. They and ε are means over polarisations. The film is free-standing and has that mean ε, and the sunlight is AM1.5G. The sphere is far smaller than the wavelength, and a value for a range is a mean over photon energy. The dip is the lowest clear local minimum from 390 to 750 nm, and its place is only rough.", "These are the figures of the magnetic order that is given, and can change much with that order. The plasma energy and colour can be far off if the moments are false.", "The remaining notes are on the crystal's structure and ground state.", "The magnetic orders were compared without spin–orbit coupling, which is strong on Pt, and can change which is lowest.", "r²SCAN+U can choose the wrong magnetic order, or give one to a crystal that really has none."], "caution": "Some of these results are doubtful; see the notes after them.", "structure": {"cell": {"a": 6.414, "c": 6.243}, "sites": [["Fe", "4a", 0, 0, 0], ["Pt", "4a", 0, 0, 0.483], ["O", "8b", 0, 0.1948, 0.7369], ["O", "8b", 0, 0.1955, 0.242]], "relaxed_in": "r²SCAN+U (U = 2.5 eV on Fe)", "starting_structure": "a calculated one from the Alexandria database"}, "values": {"unscreened_plasma_energy_of_free_electrons_eV": null, "polarisation_of_plasmon_and_onset": "none, as they are those of the mean ε", "lowest_plasmon_eV": null, "interband_onset_eV": null, "reflectance_percent": {"450 nm": 26, "550 nm": 28, "633 nm": 21, "650 nm": 20}, "permittivity_at_633_nm": {"ε1": 6.3, "ε2": 2.6}, "dip_in_reflectance": {"wavelength_nm": 670, "reflectance_percent": 20}, "interband_ε2": {"0.5 eV": 20, "0.75 eV": 16, "1 eV": 8.1, "1.25 eV": 6.0, "1.5 eV": 5.1, "2 eV": 2.6, "3 eV": 5.6, "5 eV": 6.3}, "colour_CIELAB": {"L*": 58, "a*": -8, "b*": -1, "C*": 8}, "sunlight_absorbed_by_an_opaque_piece_percent": 71, "daylight_through_a_10_nm_film_percent": 61, "width_of_hyperbolic_range_eV": null, "absorption_of_a_small_sphere_in_water_um2_per_um3": {"400 to 700 nm": 8.7, "700 to 1350 nm": 8.9}, "mean_interband_ε2_from_800_to_2500_nm": 10}, "ground_state": {"method": "r²SCAN+U", "program": "dft", "energy_above_hull_meV_per_atom": 30, "magnetic_order": "ferrimagnetic"}, "notes_on_the_results": {"notes": ["In this method it is a semimetal, whose few free carriers depend on how the Fermi level is smeared. Their plasma energy comes out about 1.1 eV (1.2 across c and 0.8 along c), which is too rough to count as a value, and the plasmon gets none either.", "Up to 8 eV, the mean ε₂ of the transitions between bands has local peaks of 8.8 at 4.0 eV and 8.1 at 5.4 eV. It is already over 1 at 0.3 eV, the lowest energy that is looked at, so no onset is given.", "At 633 nm, depending on the polarisation, it reflects 20% across c and 23% along c, a contrast of 4 points by the unrounded values.", "Between 0.5 and 5 eV, a small sphere of it in water absorbs with its most prominent peak at 1.07 eV, where its cross-section for each volume is 9.7 μm² per μm³ and ε is −0.02 + 7.4i for the polarisation that absorbs most. By 5 eV that cross-section has risen further, to 35. The sphere's plasmon needs ε₁ near −3.5 and a small ε₂.", "From 0.74 eV to 1.07 eV, ε₁ is negative for one polarisation and positive for another, and that is the widest of several such stretches. But to count as hyperbolic it has to be larger in size than ε₂ in both, and no such range is 0.05 eV wide. Within that stretch it comes nearest at 0.88 eV, where ε is −1.4 + 12i across c and 5.8 + 12i along c.", "The order of its spins splits polarisations that the structure makes alike, so its contrast between polarisations and any hyperbolic range may owe something to that order, and aren't given as values.", "The remaining notes are on the crystal's structure and ground state.", "The crystal comes out as a metal with its U, which suits insulators: a U favours moments, and an order of charges or orbitals that would open a gap can be missed."]}, "run_times": {"this_property": ["r²SCAN+U single point with independent-particle optics (12 atoms, 9×9×9 k-mesh, 63 empty bands, spin-polarised): 20 min on 16 vCPUs (AMD EPYC)."]}}